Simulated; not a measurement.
{"formula": "C10H5IO3", "space_group": "P-1", "property": "spin–orbit splittings at the band edges", "method": {"name": "r²SCAN with spin–orbit coupling", "program": "dft", "known_error": "In our tests on 11 semiconductors with no atom heavier than tellurium, r²SCAN's split-off energies were typically 5% under the measured ones (in Carrier and Wei, arXiv:cond-mat/0403409), while its gaps are usually too narrow, and its spin splittings have had only one test against measurement (Sakano et al., arXiv:1205.3005)."}, "notes": ["The bands, and so the gap, were made self-consistent with spin–orbit coupling, with no atom moved.", "The crystal has an inversion, which with time reversal keeps every level twofold, so no band's spins are split.", "Coordinates of k are in the reciprocal axes of the conventional cell.", "The remaining notes are on the crystal's structure and ground state.", "In a crystal of molecules, the gap in r²SCAN+rVV10 was typically 35 to 45% narrower than by G₀W₀ in our tests."], "structure": {"cell": {"a": 6.511, "b": 6.634, "c": 10.384, "alpha": 78.75, "beta": 86.43, "gamma": 76.54}, "sites": [["C", "2i", 0.0146, 0.3273, 0.1628], ["C", "2i", 0.0359, 0.1705, 0.7979], ["C", "2i", 0.0436, 0.2854, 0.3054], ["C", "2i", 0.0818, 0.739, 0.4655], ["C", "2i", 0.1302, 0.1996, 0.5702], ["C", "2i", 0.1382, 0.6947, 0.6051], ["C", "2i", 0.1775, 0.7669, 0.2361], ["C", "2i", 0.1901, 0.1527, 0.7006], ["C", "2i", 0.2371, 0.7222, 0.3661], ["C", "2i", 0.2435, 0.2298, 0.3522], ["H", "2i", 0.0819, 0.1399, 0.8997], ["H", "2i", 0.1505, 0.6127, 0.869], ["H", "2i", 0.3558, 0.1066, 0.7249], ["H", "2i", 0.3833, 0.2208, 0.2892], ["H", "2i", 0.401, 0.6689, 0.3947], ["O", "2i", 0.1596, 0.2989, 0.0833], ["O", "2i", 0.291, 0.1854, 0.4784], ["O", "2i", 0.3227, 0.647, 0.6408], ["I", "2i", 0.4069, 0.7392, 0.0869]], "relaxed_in": "r²SCAN+rVV10", "starting_structure": "a measured one from the Crystallography Open Database"}, "values": {"r²SCAN_gap_without_the_coupling_eV": 2.36, "r²SCAN_gap_with_the_coupling_eV": 2.31, "valence_top_at": "near k = (0.33, 0, −0.17)", "conduction_bottom_at": "near k = (0.33, 0.21, 0.5)", "valence_spin_splitting_meV": 0, "valence_spin_splitting_coefficient_α_eV_Å": 0, "conduction_spin_splitting_meV": 0, "conduction_spin_splitting_coefficient_α_eV_Å": 0}, "ground_state": {"method": "r²SCAN+rVV10", "program": "dft", "energy_above_hull_meV_per_atom": 308, "magnetic_order": "none"}, "notes_on_the_results": {"notes": ["Without the coupling, neither edge is a threefold level that lies clear of the other bands, so no split-off energy is given."]}, "run_times": {"this_property": ["r²SCAN single point, 2 runs (38 atoms): 13 s (24 k-points) and 28 s (108 k-points) on 16 vCPUs (Intel Xeon).", "r²SCAN single point with band energies, 3 runs (38 atoms, 24 k-points): from 9 s (bands at 15 k-points) to 15 s (bands at 75 k-points) on 16 vCPUs, summing to 38 s.", "r²SCAN+SOC single point with band energies (38 atoms, 24 k-points, with a search for the band edges over many further k-points): 64 s on 16 vCPUs (Intel Xeon).", "Together these used 38 vCPU-minutes."]}}